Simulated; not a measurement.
{"material": "amorphous SiO₂/largely crystalline HfO₂ with an oxide layer of Bi, at 3.6×10¹⁴ cations/cm²", "family": "thinner and thicker dipole layers between amorphous silica and largely crystalline hafnia", "design": {"dopant": "Bi", "codopant": null, "share": 50, "cations": 4}, "added_cations_1e14_per_cm2": {"Bi": 3.63}, "method": "Learned potentials made this structure. NEP89 quenched the two films, and PET-MAD relaxed them, and then, with every mass set to 25 u, melted the middle of the stack at 5000 K, held it at 3200 K for 4.5 ps, cooled it to 1400 K in 9 ps and then to 100 K, and relaxed it. r²SCAN at 500 eV (PAW, Γ point, dipole correction) then relaxed it for up to 12 steps, towards 0.12 eV/Å. Atoms tagged 0 stayed where the potentials put them, and those tagged 2 moved as one body. The undoped stacks' and crystalline oxides' values were calculated beforehand in the DFT code, with the same PAW files. A threshold shift is the vacuum step of a blank, which is the same stack with a layer of HfO₂, less this stack's. The blank's layer has as many cations as this one. What HSE06 adds to the blank is taken from a blank with eight. No cell was tested for whether bonds still join the silica to the hafnia.", "check_against_measurements": "At this dose the method failed its check. With La, Al and Y, mean shifts from the blank were 0.165 V off, where predicting no shift gives 0.166, though the three came out in the measured order. From the stack with no layer, which wasn't the check's zero, they were 0.05 V off. The measured values were interpolated or scaled from other doses, and the other elements and quantities are unchecked at this one. No measured shift was compared for Bi.", "limits": "There is no silicon channel, gate metal or fixed charge, and the layer was put at the interface by hand. The potentials have no explicit long-range electrostatics. PET-MAD's energies favour large dipoles more than r²SCAN's do, so it probably exaggerates differences between layers. The slab's free faces can set its gap. The melt's height is fixed by an assumed volume for each oxide, which the added thickness mostly repeats.", "note": "This is one small glass. Its step scatters from glass to glass by 0.6 to 1.2 V, depending on the layer, so only the mean of many is a prediction. A state's shares are as the DFT code divides it among the atoms, and another division would give other shares.", "zero_of_the_shifts": "The blank only adds HfO₂ to HfO₂, which should shift nothing, yet its vacuum step lies 0.21 ± 0.05 V from that of the stack with no layer, for an unknown cause. So the zero of these shifts is unsure by about that much, and those from the blank were mostly more negative than the measured ones.", "threshold_shift_of_all_cells_V": {"mean": -0.483, "standard_error": 0.069, "cells": 128, "mean_from_the_stack_with_no_layer": -0.269}, "r2SCAN": {"vacuum_step_hafnia_less_silica_eV": -0.204, "slab_gap_eV": 2.638, "highest_filled_state_shares": {"Si": 0.0, "O": 0.96, "Hf": 0.04, "Bi": 0.0}, "lowest_empty_state_shares": {"Si": 0.02, "O": 0.41, "Hf": 0.03, "Bi": 0.54}, "threshold_shift_V": -1.056, "largest_force_left_eV_per_angstrom": 0.877, "dopants": {"Bi": {"effective_coordination_number": 3.03, "oxygen_bond_angstrom": 2.145, "share_of_its_oxygens_on_Si": 0.09, "share_of_its_oxygens_on_Hf": 0.91}}, "Si_O_Si_bridges": 43, "oxygens_on_one_Si": 10, "O_O_bonds": 0}, "structure_from_the_learned_potentials": {"cell_angstrom": [10.5, 10.5, 28.0], "elements": "Si O Si O O O O O O Si O O O O Si Si O Si O Si O O O O Si O Si Si O O Si O O Si Si Si O O O Si O Si O O O Si Si Si Si O O O O O O O O O O O Si Si O O Si O O Si O O O O O O O Hf Hf O O Hf O O O Hf O O Hf O Hf O O Hf O Hf O O Hf Hf O O Hf O O Hf O O O O Hf Hf Hf O O O O O Hf O Hf O O O O O O O O Hf Hf O O O Hf Hf Hf O O O O O O Hf Hf O Bi O Bi O O O O Bi Bi O", "tags": "0001010000110101000111100111100111110110010100100001100100011101111000111121211111212121212121111122121121212222111221222221121112212212122212221111111111", "positions_angstrom": [[9.522, 5.212, 6.409], [1.116, 10.161, 7.62], [8.882, 2.516, 6.402], [10.374, 7.748, 12.544], [2.77, 6.05, 5.577], [4.974, 3.998, 12.421], [8.828, 3.955, 5.625], [6.67, 3.954, 8.975], [2.35, 8.626, 5.694], [1.227, 9.735, 6.03], [2.016, 6.87, 11.296], [1.302, 3.133, 14.147], [7.623, 1.512, 6.135], [4.638, 8.25, 10.144], [9.323, 7.994, 6.349], [3.369, 4.462, 9.158], [2.025, 3.406, 5.314], [4.542, 7.228, 8.86], [2.175, 1.933, 7.365], [2.795, 0.234, 11.357], [8.837, 0.874, 10.456], [0.497, 1.747, 9.325], [2.077, 9.44, 12.059], [5.944, 7.46, 8.041], [6.15, 8.318, 6.661], [4.381, 0.005, 11.548], [1.026, 5.632, 10.841], [9.977, 7.869, 9.444], [2.626, 0.414, 9.732], [8.635, 5.38, 7.777], [1.447, 2.0, 5.908], [6.516, 10.14, 10.084], [6.413, 2.431, 10.988], [7.015, 8.721, 13.687], [0.994, 1.961, 13.053], [9.836, 2.181, 10.388], [1.71, 0.561, 5.187], [4.241, 3.139, 9.515], [6.262, 8.829, 12.225], [3.375, 7.465, 6.145], [9.518, 6.581, 5.566], [6.517, 3.447, 12.315], [7.717, 8.217, 6.241], [3.262, 5.051, 17.544], [3.365, 7.484, 7.77], [2.111, 4.739, 6.29], [1.107, 8.224, 11.615], [8.258, 4.146, 8.752], [6.875, 0.624, 7.301], [3.033, 4.495, 7.586], [9.944, 7.774, 7.855], [7.054, 2.844, 13.713], [10.414, 2.313, 11.894], [5.924, 9.937, 6.754], [8.842, 2.826, 8.0], [5.75, 8.696, 14.688], [4.935, 7.755, 5.69], [0.576, 4.932, 6.789], [10.242, 9.147, 5.66], [8.622, 8.621, 9.976], [8.084, 10.148, 9.732], [5.809, 2.67, 9.476], [5.98, 1.523, 8.294], [10.247, 6.341, 9.987], [5.429, 9.418, 10.995], [9.103, 3.674, 10.13], [0.257, 5.031, 12.087], [1.67, 0.915, 8.517], [10.326, 1.927, 6.03], [8.086, 10.448, 8.146], [1.981, 4.604, 10.001], [0.652, 8.745, 10.114], [3.398, 7.368, 16.482], [5.968, 6.831, 16.811], [1.378, 4.556, 22.809], [9.403, 0.532, 15.068], [8.383, 6.001, 21.278], [0.577, 6.187, 16.137], [6.754, 9.093, 17.83], [10.202, 9.676, 18.603], [7.326, 4.918, 12.039], [1.311, 0.482, 19.138], [6.626, 2.166, 20.803], [9.976, 5.882, 17.953], [1.372, 2.113, 22.746], [10.215, 10.263, 16.68], [3.127, 3.408, 22.385], [7.5, 1.934, 16.977], [6.628, 3.415, 22.389], [0.43, 0.652, 13.875], [4.881, 9.807, 22.805], [6.72, 0.626, 18.238], [10.125, 7.408, 20.788], [3.085, 7.004, 18.598], [9.411, 2.484, 15.28], [3.218, 10.042, 16.308], [9.061, 6.003, 12.702], [5.051, 8.826, 16.497], [6.631, 10.135, 20.992], [8.384, 9.813, 22.803], [7.582, 3.434, 15.695], [3.131, 4.879, 20.993], [4.287, 5.93, 14.282], [6.661, 7.237, 18.704], [10.128, 10.134, 20.982], [8.524, 0.244, 19.107], [3.126, 2.158, 20.797], [4.258, 8.738, 18.514], [4.881, 0.75, 21.283], [10.131, 8.662, 22.371], [1.379, 0.747, 21.27], [10.12, 2.162, 20.791], [3.087, 1.918, 17.403], [2.357, 1.512, 12.251], [8.225, 6.079, 19.091], [8.379, 2.12, 22.755], [4.881, 5.998, 21.282], [8.742, 4.749, 16.728], [3.133, 8.661, 22.375], [6.641, 7.414, 20.796], [3.135, 7.407, 20.793], [3.133, 10.131, 20.985], [4.875, 4.559, 22.813], [4.892, 0.765, 19.145], [1.705, 8.663, 18.128], [1.381, 7.365, 22.741], [5.585, 3.789, 16.021], [3.114, 10.46, 18.4], [0.109, 4.189, 15.414], [8.391, 7.37, 22.754], [6.63, 4.886, 21.0], [1.319, 6.008, 19.106], [8.379, 0.754, 21.277], [1.38, 5.993, 21.274], [4.623, 5.514, 16.138], [4.874, 2.116, 22.759], [0.535, 3.902, 17.389], [4.886, 7.366, 22.752], [8.38, 4.564, 22.81], [10.13, 4.88, 20.989], [4.944, 6.254, 19.19], [6.636, 8.663, 22.381], [10.127, 3.41, 22.381], [1.382, 9.807, 22.796], [5.165, 6.046, 12.44], [4.332, 5.755, 9.505], [1.386, 8.21, 16.004], [9.72, 7.877, 17.882], [5.543, 0.368, 16.51], [9.148, 4.918, 14.26], [7.7, 7.27, 13.54], [2.189, 3.53, 18.625], [4.059, 1.527, 15.603], [8.036, 9.904, 14.142]]}, "structure_after_r2SCAN": {"cell_angstrom": [10.5, 10.5, 28.0], "elements": "Si O Si O O O O O O Si O O O O Si Si O Si O Si O O O O Si O Si Si O O Si O O Si Si Si O O O Si O Si O O O Si Si Si Si O O O O O O O O O O O Si Si O O Si O O Si O O O O O O O Hf Hf O O Hf O O O Hf O O Hf O Hf O O Hf O Hf O O Hf Hf O O Hf O O Hf O O O O Hf Hf Hf O O O O O Hf O Hf O O O O O O O O Hf Hf O O O Hf Hf Hf O O O O O O Hf Hf O Bi O Bi O O O O Bi Bi O", "tags": "0001010000110101000111100111100111110110010100100001100100011101111000111121211111212121212121111122121121212222111221222221121112212212122212221111111111", "positions_angstrom": [[9.522, 5.212, 6.409], [1.116, 10.161, 7.62], [8.882, 2.516, 6.402], [10.427, 7.7, 12.554], [2.77, 6.05, 5.577], [4.875, 4.16, 12.101], [8.828, 3.955, 5.625], [6.67, 3.954, 8.975], [2.35, 8.626, 5.694], [1.227, 9.735, 6.03], [2.029, 6.816, 11.248], [1.091, 2.775, 14.231], [7.623, 1.512, 6.135], [4.564, 8.279, 10.096], [9.323, 7.994, 6.349], [3.368, 4.455, 9.15], [2.025, 3.406, 5.314], [4.542, 7.228, 8.86], [2.175, 1.933, 7.365], [2.819, 0.168, 11.35], [8.818, 0.868, 10.443], [0.482, 1.728, 9.294], [2.17, 9.329, 12.029], [5.944, 7.46, 8.041], [6.15, 8.318, 6.661], [4.41, -0.032, 11.561], [1.013, 5.575, 10.812], [9.978, 7.854, 9.446], [2.628, 0.404, 9.736], [8.635, 5.38, 7.777], [1.447, 2.0, 5.908], [6.52, 10.105, 10.098], [6.339, 2.408, 10.945], [6.811, 8.434, 13.611], [0.854, 1.731, 13.012], [9.821, 2.17, 10.349], [1.71, 0.561, 5.187], [4.218, 3.118, 9.45], [6.203, 8.559, 12.091], [3.375, 7.465, 6.145], [9.518, 6.581, 5.566], [6.395, 3.543, 12.169], [7.717, 8.217, 6.241], [2.688, 4.486, 17.265], [3.365, 7.484, 7.77], [2.111, 4.739, 6.29], [1.118, 8.182, 11.609], [8.258, 4.146, 8.752], [6.875, 0.624, 7.301], [3.033, 4.495, 7.586], [9.944, 7.774, 7.855], [6.728, 2.912, 13.603], [10.404, 2.291, 11.842], [5.924, 9.937, 6.754], [8.842, 2.826, 8.0], [5.441, 8.062, 14.435], [4.935, 7.755, 5.69], [0.576, 4.932, 6.789], [10.242, 9.147, 5.66], [8.63, 8.612, 9.963], [8.079, 10.132, 9.729], [5.785, 2.676, 9.445], [5.98, 1.523, 8.294], [10.254, 6.32, 9.968], [5.423, 9.362, 10.971], [9.129, 3.677, 10.106], [0.284, 4.966, 12.058], [1.67, 0.915, 8.517], [10.326, 1.927, 6.03], [8.086, 10.448, 8.146], [1.971, 4.567, 9.968], [0.659, 8.717, 10.119], [2.912, 6.835, 16.216], [5.426, 6.215, 16.533], [0.839, 3.93, 22.536], [9.129, 0.198, 14.824], [7.844, 5.375, 21.006], [0.19, 5.72, 16.092], [6.214, 8.519, 17.578], [9.683, 9.177, 18.328], [7.345, 4.858, 11.848], [0.801, -0.075, 18.866], [6.088, 1.539, 20.53], [9.458, 5.43, 17.834], [0.833, 1.486, 22.473], [9.795, 9.813, 16.415], [2.588, 2.782, 22.112], [6.961, 1.514, 16.897], [6.089, 2.789, 22.116], [0.175, 0.378, 13.629], [4.342, 9.18, 22.532], [6.19, 0.092, 18.011], [9.586, 6.782, 20.515], [2.558, 6.438, 18.336], [8.928, 2.113, 15.083], [2.788, 9.478, 16.051], [9.007, 5.853, 12.569], [4.585, 8.282, 16.23], [6.092, 9.509, 20.719], [7.845, 9.187, 22.53], [7.084, 2.997, 15.632], [2.592, 4.253, 20.72], [3.606, 5.456, 14.043], [6.1, 6.66, 18.435], [9.589, 9.508, 20.709], [7.992, -0.318, 18.838], [2.587, 1.532, 20.524], [3.753, 8.148, 18.238], [4.342, 0.124, 21.01], [9.592, 8.036, 22.098], [0.84, 0.12, 20.998], [9.581, 1.536, 20.518], [2.564, 1.358, 17.152], [2.292, 1.376, 12.29], [7.657, 5.498, 18.845], [7.84, 1.494, 22.482], [4.342, 5.371, 21.009], [8.241, 4.371, 16.463], [2.594, 8.034, 22.102], [6.102, 6.787, 20.524], [2.596, 6.78, 20.52], [2.594, 9.505, 20.712], [4.336, 3.932, 22.54], [4.351, 0.169, 18.871], [1.179, 8.109, 17.842], [0.842, 6.739, 22.468], [4.976, 3.196, 15.789], [2.6, 9.882, 18.119], [-0.3, 3.797, 15.309], [7.852, 6.743, 22.481], [6.091, 4.26, 20.727], [0.811, 5.457, 18.884], [7.84, 0.128, 21.004], [0.841, 5.366, 21.002], [4.027, 4.954, 15.864], [4.335, 1.489, 22.486], [-0.09, 3.384, 17.317], [4.347, 6.74, 22.479], [7.842, 3.937, 22.537], [9.591, 4.254, 20.716], [4.397, 5.652, 18.916], [6.097, 8.037, 22.108], [9.588, 2.783, 22.108], [0.843, 9.18, 22.523], [4.565, 6.111, 12.41], [4.321, 5.757, 9.5], [0.943, 7.707, 15.715], [9.122, 7.399, 17.676], [5.115, -0.176, 16.224], [9.039, 4.724, 14.039], [7.824, 7.217, 13.524], [1.66, 2.951, 18.391], [3.654, 1.103, 15.385], [7.542, 9.794, 14.09]]}, "run_times": ["melt and quench of 2 cells with the learned potential PET-MAD, 64 runs (154 atoms): 1,754 to 5,091 s each on 4 vCPUs (AMD EPYC, Intel Xeon).", "r²SCAN relaxation, 128 runs (154 atoms): 95 to 1,143 s each on 16 vCPUs (AMD EPYC, Intel Xeon).", "HSE06 single point, 4 runs (154 atoms): 344 to 1,081 s each on 16 vCPUs (AMD EPYC, Intel Xeon)."]}